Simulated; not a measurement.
{"formula": "Gd2AlGe2", "space_group": "C2/c", "property": "surface energy and work function", "of": {"face": "(0 0 1)", "terminations": ["Al, with Gd at 0.77 Å beneath it as cut", "Gd, with 2 Ge at 1.11 Å beneath it as cut"]}, "method": {"name": "r²SCAN on a slab", "program": "dft", "known_error": "In our r²SCAN tests on four faces of Fe and Ni, work functions were 0.25 to 1.0 eV too low, and Fe's mean surface energy matched measurement; other magnets' are untested."}, "notes": ["The slab was started in the crystal's magnetic order, and no other was tried at the face.", "The surface stress is rough: in our test on one face of a metal, it went from 0.8 to 1.9 N/m with the mesh and the thickness.", "The moments are sizes, for each element's outermost atoms, however deep those lie. Each is within a sphere whose radius is about 0.4 of its atom's shortest bond, so a change in that bond at the face changes the value by that alone.", "The cut breaks 13.8 Gd–Ge (3.06 to 3.07 Å), 10.4 Gd–Al (3.25 to 3.50 Å), 10.4 Gd–Gd (3.65 to 3.71 Å) and 6.9 Al–Ge (2.63 to 2.68 Å) bonds per nm², for the two new faces together.", "The slab's two sides differ, so its energy and stress are their means, and any pair of numbers is in the order of the terminations.", "The slab is bare and stoichiometric. A learned potential (PET-OMat, with Tb for Gd) chose its cut and starting positions, from which r²SCAN relaxed it, with its middle held. A reconstruction may have been missed, and no other thickness was tried.", "The remaining notes are on the crystal's structure and ground state.", "r²SCAN can choose the wrong magnetic order in a metal."], "structure": {"cell": {"a": 10.205, "b": 5.667, "c": 7.755, "beta": 104.97}, "sites": [["Gd", "8f", 0.1456, 0.1289, 0.1476], ["Al", "4e", 0, 0.659, 0.25], ["Ge", "8f", 0.1366, 0.3716, 0.4981]], "relaxed_in": "r²SCAN", "starting_structure": "a measured one from the Crystallography Open Database", "slab": {"atoms": 20, "thickness_A": 15.0, "surface_cell": {"a": 5.67, "b": 5.84, "gamma": 119.0}}}, "values": {"mean_surface_energy_J_per_m2": 1.31, "work_function_eV": [3.86, 2.42], "mean_tensile_surface_stress_averaged_over_directions_N_per_m": 1.3, "outer_atoms_move_out_from_slab_middle_A": [{"Al": -0.07}, {"Gd": -0.22}], "moment_within_spheres_of_topmost_atoms_μB": [{"Gd": 7.22}, {"Gd": 7.14}], "their_moment_within_spheres_in_the_crystal_μB": [{"Gd": 7.21}, {"Gd": 7.21}]}, "ground_state": {"method": "r²SCAN", "program": "dft", "energy_above_hull_meV_per_atom": 0, "magnetic_order": "ferromagnetic"}, "notes_on_the_results": {"notes": ["Another cut of this face gives 1.28 J/m²."]}, "run_times": {"this_property": ["The learned potential PET-OMat, first guess at the structure, which DFT may not use (10 atoms): 9 s on 4 vCPUs (AMD EPYC).", "The learned potential PET-OMat, screening and relaxations of candidate slabs, 3 runs (at most 96 atoms): from 34 s (1 face) to 3.0 min (15 faces) on 16 vCPUs (AMD EPYC), summing to 4.2 min.", "r²SCAN relaxation in a fixed cell, 5 runs (spin-polarised, cell with vacuum): from 78 s (30 atoms, 35 k-points, 5 steps) to 4.6 min (40 atoms, 28 k-points, 5 steps) on 16 vCPUs (AMD EPYC), summing to 13 min.", "r²SCAN single point, 9 runs (spin-polarised): from 53 s (10 atoms, 900 k-points) to 4.1 min (40 atoms, 60 k-points, cell with vacuum) on 16 vCPUs (AMD EPYC), summing to 22 min.", "Together these used 11 vCPU-hours.", "These runs were for 5 cuts of its faces together."]}}